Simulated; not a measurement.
{"material": "amorphous SiO₂/largely crystalline HfO₂ with an oxide layer of 50% B and 50% V", "family": "dipole layers between amorphous silica and largely crystalline hafnia", "design": {"dopant": "B", "codopant": "V", "share": 50}, "added_cations_1e14_per_cm2": {"B": 3.63, "V": 3.63}, "method": "Learned potentials made this structure. NEP89 quenched the two films, and PET-MAD relaxed them, and then, with every mass set to 25 u, melted the middle of the stack at 5000 K, held it at 3200 K for 4.5 ps, cooled it to 1400 K in 9 ps and then to 100 K, and relaxed it. r²SCAN at 500 eV (PAW, Γ point, dipole correction) then relaxed it for up to 12 steps, towards 0.12 eV/Å. Atoms tagged 0 stayed where the potentials put them, and those tagged 2 moved as one body. The undoped stacks' and crystalline oxides' values were calculated beforehand in the DFT code, with the same PAW files. A threshold shift is the vacuum step of a blank, which is the same stack with a layer of HfO₂, less this stack's.", "check_against_measurements": "This method missed its check: for six elements, differences between mean shifts were 0.32 V off, where 0.25 was allowed and predicting no change gives 0.44. That supports a large change's direction, and not its size. The other quantities are unchecked. No measured shift was compared for B. No measured shift was compared for V.", "limits": "There is no silicon channel, gate metal or fixed charge, and the layer was put at the interface by hand. The potentials have no explicit long-range electrostatics. PET-MAD's energies favour large dipoles more than r²SCAN's do, so it probably exaggerates differences between layers. The slab's free faces can set its gap. The melt's height is fixed by an assumed volume for each oxide, which the added thickness mostly repeats.", "note": "This is one small glass. Its step scatters from glass to glass by 0.6 to 1.2 V, depending on the layer, so only the mean of many is a prediction. A state's shares are as the DFT code divides it among the atoms, and another division would give other shares.", "zero_of_the_shifts": "The blank only adds HfO₂ to HfO₂, which should shift nothing, yet its vacuum step lies 0.26 ± 0.05 V from that of the stack with no layer, for an unknown cause. So the zero of these shifts is unsure by about that much, and those from the blank were mostly more negative than the measured ones. This layer's mean shift is negative from the blank and positive from the stack with no layer, so the calculation doesn't show which way it moves a threshold.", "threshold_shift_of_all_cells_V": {"mean": -0.164, "standard_error": 0.074, "cells": 119, "mean_from_the_stack_with_no_layer": 0.111}, "r2SCAN": {"vacuum_step_hafnia_less_silica_eV": -0.694, "slab_gap_eV": 1.573, "highest_filled_state_shares": {"Si": 0.0, "O": 0.95, "Hf": 0.05, "V": 0.0, "B": 0.0}, "lowest_empty_state_shares": {"Si": 0.02, "O": 0.24, "Hf": 0.0, "V": 0.73, "B": 0.0}, "threshold_shift_V": -1.084, "largest_force_left_eV_per_angstrom": 0.065, "dopants": {"B": {"effective_coordination_number": 3.22, "oxygen_bond_angstrom": 1.4, "share_of_its_oxygens_on_Si": 0.17, "share_of_its_oxygens_on_Hf": 0.67}, "V": {"effective_coordination_number": 4.08, "oxygen_bond_angstrom": 1.737, "share_of_its_oxygens_on_Si": 0.38, "share_of_its_oxygens_on_Hf": 0.31}}, "Si_O_Si_bridges": 44, "oxygens_on_one_Si": 8, "O_O_bonds": 0}, "structure_from_the_learned_potentials": {"cell_angstrom": [10.5, 10.5, 29.0], "elements": "Si O O Si O O O O O O O O O O Si O O O O Si O Si O Si O O O Si O O Si O Si Si O O O O O Si O O Si Si Si Si Si O O O O O O Si Si O O O Si Si Si Si O O O O O O Si Si O O O O O Hf O O Hf Hf O O O Hf Hf O Hf O Hf O O Hf O O O O O O O O O O Hf Hf O Hf O Hf Hf Hf O O Hf O O O O O O O O Hf O O O O O O Hf O O Hf O Hf Hf O Hf O Hf Hf Hf O O O V V O O B B O B O B O V V O O O O O O O O O O O", "tags": "011000001100101101111111010100100110011011101011111001101100001100000110122221121212221222111222221221211121111121112211121121211222111122212122111111111111111111111111", "positions_angstrom": [[5.218, 5.362, 7.894], [0.129, 3.366, 12.894], [7.846, 3.859, 9.257], [4.324, 3.213, 6.006], [1.137, 1.319, 5.821], [6.629, 0.207, 6.024], [0.399, 10.289, 7.976], [4.559, 6.758, 7.336], [1.638, 2.886, 10.431], [1.93, 1.454, 12.41], [2.836, 3.386, 5.364], [2.194, 7.564, 6.551], [0.863, 7.888, 9.648], [7.838, 1.337, 8.141], [1.281, 3.613, 9.052], [9.659, 5.804, 9.978], [4.456, 1.588, 6.134], [9.603, 9.564, 10.022], [6.451, 7.06, 11.234], [6.956, 2.108, 14.356], [5.214, 5.513, 9.489], [4.255, 9.927, 9.365], [3.356, 0.463, 10.252], [5.795, 2.81, 11.616], [0.028, 6.51, 5.403], [8.655, 1.482, 10.551], [10.154, 7.907, 7.556], [0.712, 6.355, 10.111], [5.563, 3.87, 5.129], [4.366, 4.037, 7.428], [7.752, 9.773, 13.69], [4.326, 9.26, 6.183], [7.028, 4.199, 5.831], [9.224, 4.64, 8.918], [1.184, 6.298, 11.698], [3.38, 8.829, 8.548], [7.637, 2.713, 6.04], [4.894, 9.01, 10.553], [4.328, 2.246, 11.907], [1.472, 2.885, 6.1], [4.065, 6.257, 11.907], [7.235, 9.66, 10.546], [6.245, 8.675, 11.358], [0.607, 7.782, 6.233], [1.456, 2.95, 12.043], [0.201, 0.11, 6.354], [8.606, 10.412, 10.94], [5.886, 4.421, 11.708], [8.815, 10.245, 12.538], [8.94, 4.438, 18.211], [6.488, 9.056, 12.931], [1.792, 2.91, 7.692], [9.182, 0.542, 6.043], [5.415, 5.821, 11.067], [7.679, 2.233, 9.48], [9.522, 5.233, 7.453], [6.207, 2.211, 10.165], [6.794, 2.261, 12.756], [10.381, 8.952, 8.789], [7.81, 1.194, 6.539], [5.103, 0.162, 6.576], [3.623, 8.076, 7.122], [1.58, 5.233, 9.237], [10.195, 3.364, 8.997], [5.194, 0.178, 8.183], [0.514, 9.245, 5.519], [6.644, 5.122, 7.126], [0.252, 3.848, 5.627], [9.777, 5.136, 5.865], [3.371, 0.944, 11.82], [2.56, 4.129, 12.355], [8.309, 4.967, 5.144], [4.057, 1.662, 19.964], [5.522, 8.372, 22.046], [5.524, 5.653, 21.861], [2.026, 6.908, 23.443], [2.025, 5.654, 21.861], [2.353, 7.988, 18.824], [8.857, 5.804, 19.716], [5.52, 1.652, 23.435], [7.229, 9.614, 20.2], [3.771, 0.359, 23.799], [3.67, 9.6, 20.196], [7.272, 9.49, 22.332], [0.273, 4.245, 22.349], [2.02, 3.127, 22.053], [2.16, 0.464, 19.629], [7.269, 2.799, 23.869], [9.019, 1.652, 23.437], [9.022, 3.13, 22.056], [7.275, 0.533, 14.6], [3.666, 3.151, 18.664], [7.26, 1.628, 20.264], [7.272, 8.054, 23.865], [2.016, 0.404, 21.848], [9.026, 5.658, 21.868], [9.019, 0.405, 21.848], [2.024, 8.374, 22.045], [4.775, 8.785, 18.418], [0.27, 2.799, 23.87], [5.521, 0.401, 21.847], [3.262, 1.258, 17.719], [3.772, 4.242, 22.342], [2.079, 6.075, 19.769], [0.274, 4.558, 20.166], [5.51, 5.738, 19.648], [3.774, 8.056, 23.864], [0.391, 8.476, 17.981], [7.354, 2.874, 18.785], [0.234, 3.39, 18.434], [9.207, 9.412, 18.178], [7.175, 6.745, 19.257], [5.523, 6.906, 23.444], [3.968, 7.137, 20.149], [3.614, 4.568, 20.194], [4.439, 6.198, 17.818], [7.269, 0.358, 23.804], [3.776, 5.611, 23.816], [1.01, 2.325, 16.645], [5.644, 2.64, 15.146], [1.605, 2.341, 19.425], [3.773, 9.49, 22.328], [7.327, 4.411, 20.276], [0.358, 9.936, 20.156], [7.273, 5.611, 23.822], [1.39, 10.281, 17.755], [9.023, 8.377, 22.054], [9.332, 1.917, 18.691], [8.912, 0.164, 19.699], [5.523, 3.126, 22.05], [0.28, 5.611, 23.825], [2.019, 1.652, 23.436], [2.061, 4.708, 18.136], [5.639, 0.323, 19.632], [3.095, 5.572, 16.321], [4.415, 6.61, 15.389], [0.274, 9.492, 22.33], [0.268, 0.357, 23.805], [9.025, 6.909, 23.45], [5.261, 7.814, 16.695], [7.272, 4.244, 22.347], [9.579, 7.43, 16.314], [3.77, 2.8, 23.865], [0.277, 8.055, 23.864], [9.454, 4.172, 14.04], [3.183, 9.515, 14.32], [5.549, 3.914, 18.592], [8.553, 8.735, 14.643], [8.369, 7.98, 15.761], [0.013, 6.436, 15.965], [3.872, 3.66, 16.423], [3.727, 8.343, 19.348], [7.194, 7.739, 16.327], [4.335, 2.621, 15.594], [4.386, 9.244, 15.51], [2.555, 5.811, 12.706], [2.087, 1.029, 16.449], [1.219, 6.737, 16.529], [2.29, 5.591, 14.337], [0.07, 6.956, 19.303], [2.641, 8.124, 13.711], [1.795, 10.273, 15.172], [3.861, 10.341, 12.883], [8.299, 3.001, 14.76], [6.256, 1.324, 18.032], [3.437, 1.663, 15.26], [8.59, 5.108, 13.141], [10.194, 5.269, 15.302]]}, "structure_after_r2SCAN": {"cell_angstrom": [10.5, 10.5, 29.0], "elements": "Si O O Si O O O O O O O O O O Si O O O O Si O Si O Si O O O Si O O Si O Si Si O O O O O Si O O Si Si Si Si Si O O O O O O Si Si O O O Si Si Si Si O O O O O O Si Si O O O O O Hf O O Hf Hf O O O Hf Hf O Hf O Hf O O Hf O O O O O O O O O O Hf Hf O Hf O Hf Hf Hf O O Hf O O O O O O O O Hf O O O O O O Hf O O Hf O Hf Hf O Hf O Hf Hf Hf O O O V V O O B B O B O B O V V O O O O O O O O O O O", "tags": "011000001100101101111111010100100110011011101011111001101100001100000110122221121212221222111222221221211121111121112211121121211222111122212122111111111111111111111111", "positions_angstrom": [[5.218, 5.362, 7.894], [0.31, 3.341, 12.772], [7.875, 3.874, 9.247], [4.324, 3.213, 6.006], [1.137, 1.319, 5.821], [6.629, 0.207, 6.024], [0.399, 10.289, 7.976], [4.559, 6.758, 7.336], [1.725, 2.767, 10.349], [2.121, 1.471, 12.422], [2.836, 3.386, 5.364], [2.194, 7.564, 6.551], [0.884, 7.906, 9.649], [7.838, 1.337, 8.141], [1.314, 3.605, 9.057], [9.682, 5.839, 9.969], [4.456, 1.588, 6.134], [9.518, 9.505, 9.967], [6.573, 7.019, 11.152], [7.175, 1.99, 14.241], [5.272, 5.467, 9.479], [4.303, 9.89, 9.359], [3.485, 0.461, 10.265], [5.925, 2.78, 11.63], [0.028, 6.51, 5.403], [8.719, 1.497, 10.504], [10.154, 7.907, 7.556], [0.741, 6.364, 10.107], [5.563, 3.87, 5.129], [4.366, 4.037, 7.428], [7.903, 9.661, 13.61], [4.326, 9.26, 6.183], [7.028, 4.199, 5.831], [9.252, 4.66, 8.928], [1.223, 6.275, 11.68], [3.38, 8.829, 8.548], [7.637, 2.713, 6.04], [4.958, 8.898, 10.477], [4.547, 2.095, 12.063], [1.472, 2.885, 6.1], [4.155, 6.279, 11.807], [7.191, 9.764, 10.551], [6.315, 8.629, 11.304], [0.607, 7.782, 6.233], [1.668, 2.951, 11.958], [0.201, 0.11, 6.354], [8.613, 10.436, 10.893], [5.947, 4.393, 11.723], [8.922, 10.204, 12.458], [9.176, 4.108, 17.884], [6.619, 8.941, 12.885], [1.792, 2.91, 7.692], [9.182, 0.542, 6.043], [5.509, 5.788, 11.042], [7.713, 2.252, 9.462], [9.522, 5.233, 7.453], [6.245, 2.22, 10.144], [7.057, 2.246, 12.652], [10.381, 8.952, 8.789], [7.81, 1.194, 6.539], [5.103, 0.162, 6.576], [3.623, 8.076, 7.122], [1.603, 5.227, 9.25], [10.224, 3.391, 9.042], [5.194, 0.178, 8.183], [0.514, 9.245, 5.519], [6.644, 5.122, 7.126], [0.252, 3.848, 5.627], [9.777, 5.136, 5.865], [3.517, 0.872, 11.844], [2.755, 4.162, 12.088], [8.309, 4.967, 5.144], [4.287, 1.307, 19.668], [5.758, 7.99, 21.722], [5.759, 5.271, 21.537], [2.261, 6.526, 23.119], [2.26, 5.272, 21.537], [2.596, 7.653, 18.536], [9.086, 5.441, 19.407], [5.756, 1.27, 23.111], [7.462, 9.26, 19.873], [4.006, -0.023, 23.475], [3.926, 9.243, 19.871], [7.507, 9.108, 22.008], [0.508, 3.863, 22.025], [2.255, 2.745, 21.729], [2.414, 0.125, 19.331], [7.505, 2.418, 23.545], [9.255, 1.27, 23.113], [9.258, 2.749, 21.732], [7.414, 0.414, 14.508], [3.887, 2.807, 18.387], [7.478, 1.276, 19.937], [7.507, 7.672, 23.541], [2.251, 0.022, 21.524], [9.262, 5.276, 21.544], [9.255, 0.023, 21.524], [2.26, 7.992, 21.721], [5.005, 8.414, 18.086], [0.506, 2.417, 23.546], [5.756, 0.019, 21.523], [3.523, 0.886, 17.443], [4.008, 3.86, 22.018], [2.31, 5.752, 19.485], [0.478, 4.177, 19.857], [5.755, 5.373, 19.344], [4.009, 7.674, 23.54], [0.608, 8.196, 17.795], [7.586, 2.515, 18.455], [0.459, 3.059, 18.133], [9.402, 9.124, 17.85], [7.407, 6.386, 18.94], [5.759, 6.524, 23.12], [4.22, 6.78, 19.836], [3.847, 4.219, 19.881], [4.686, 5.838, 17.507], [7.505, -0.024, 23.48], [4.011, 5.229, 23.492], [1.284, 1.996, 16.356], [5.84, 2.507, 14.984], [1.844, 1.991, 19.1], [4.009, 9.109, 22.004], [7.564, 4.046, 19.951], [0.592, 9.537, 19.794], [7.509, 5.229, 23.498], [1.628, 9.963, 17.442], [9.259, 7.995, 21.73], [9.563, 1.589, 18.39], [9.125, -0.162, 19.384], [5.758, 2.744, 21.726], [0.516, 5.23, 23.501], [2.255, 1.27, 23.112], [2.253, 4.405, 17.858], [5.872, -0.04, 19.308], [3.261, 5.26, 16.078], [4.575, 6.27, 15.076], [0.51, 9.11, 22.006], [0.503, -0.024, 23.481], [9.261, 6.527, 23.126], [5.485, 7.426, 16.387], [7.508, 3.863, 22.023], [9.804, 7.209, 16.057], [4.006, 2.418, 23.541], [0.513, 7.673, 23.54], [9.623, 4.027, 13.94], [3.316, 9.147, 14.103], [5.773, 3.549, 18.281], [8.763, 8.646, 14.522], [8.593, 7.744, 15.528], [0.231, 6.207, 15.794], [3.977, 3.334, 16.182], [3.97, 7.986, 19.036], [7.407, 7.354, 15.978], [4.527, 2.343, 15.361], [4.521, 8.893, 15.266], [2.649, 5.846, 12.64], [2.341, 0.699, 16.18], [1.44, 6.522, 16.335], [2.318, 5.295, 14.189], [0.296, 6.621, 19.067], [2.753, 7.729, 13.469], [1.974, 9.942, 14.882], [3.915, 10.088, 12.732], [8.524, 2.828, 14.697], [6.497, 0.957, 17.702], [3.715, 1.316, 15.014], [8.731, 5.015, 13.118], [10.404, 4.999, 15.224]]}, "run_times": ["melt and quench of 2 cells with the learned potential PET-MAD, 64 runs (168 atoms): 3,073 to 8,856 s each on 4 vCPUs (AMD EPYC, Intel Xeon).", "r²SCAN relaxation, 128 runs (168 atoms): 133 to 904 s each on 16 vCPUs (AMD EPYC, Intel Xeon).", "HSE06 single point, 4 runs (168 atoms): 426 to 1,150 s each on 16 vCPUs (AMD EPYC, Intel Xeon)."]}